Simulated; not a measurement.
{"formula": "BaMoO4", "space_group": "P2_1/m", "property": "point defect", "of": {"defect": "F on O's site", "site": ["O", "2e", 0.3615, 0.25, 0.012]}, "method": {"name": "HSE06 supercell at one k-point, with the atoms held where r²SCAN left them after a search in PBEsol, and corrected for its size", "program": "VASP 6.6.1, with our DFT code for the band gap and the permittivities, and pydefect 0.10.1 for the correction"}, "notes": ["The remaining notes are on the crystal's structure and ground state.", "In a wide-gap oxide of Ti, V, Nb, Ta, Mo or W, the gap in r²SCAN is typically 0 to 15% below the measured edge of absorption, by our tests."], "caution": "Some of these results are doubtful; see the notes after them.", "structure": {"cell": {"a": 4.746, "b": 5.871, "c": 7.492, "beta": 98.77}, "sites": [["Ba", "2e", 0.1579, 0.25, 0.3157], ["Mo", "2e", 0.4341, 0.25, 0.789], ["O", "2e", 0.3615, 0.25, 0.012], ["O", "2e", 0.8044, 0.25, 0.7893], ["O", "4f", 0.3055, 0.0088, 0.6559]], "relaxed_in": "r²SCAN", "starting_structure": "a calculated one from the Alexandria database"}, "values": {"stable_charges": null, "transition_levels": null}, "ground_state": {"method": "r²SCAN", "program": "our DFT code", "energy_above_hull_meV_per_atom": 55, "magnetic_order": "none"}, "notes_on_the_results": {"notes": ["Charges from +1 to −3 were calculated, in a supercell of 48 atoms whose images lie 9.5 Å apart. There, at one mean-value k-point, away from Γ, VASP relaxed 21 defect structures with PBEsol, and then, with r²SCAN, the best at each charge that the defect held. A relaxation stops, often at its first step in the second functional, once it is predicted to gain under 4 meV more in the first or 8 meV in the second, and that gain is counted. One that runs out of steps may have up to 50 meV left. The size correction (after Kumagai and Oba) uses a static permittivity of 7.8 to 12.2 by axis. Of three sites it is on the one that is lowest at a charge of +1, by 0.09 and 0.19 eV in PBEsol. Its other charges were started only there, and on another site its levels may differ.", "VASP then ran HSE06 on four of the defect's structures and on the perfect cell, with the atoms held. Those are the states that were stable in r²SCAN or might become so, and the hybrid hasn't tested any other charge. The valence-band top is the perfect cell's highest level, moved by r²SCAN's step from its k-point to the true top, and the gap of 5.6 eV is HSE06's by our DFT code.", "Its levels in HSE06 aren't settled, since not every run finished soundly.", "Counting from the valence-band top, the study from r²SCAN's energies, in the same gap, has (+1/0) at 4.04 eV; (0/−1) at 5.12 eV; (−1/−2) at 5.49 eV. Not all of that study's levels are settled.", "These further numbers aren't settled. By HSE06's own states, at +1, 0 and −1, (+1/0) lies 1.59 eV below the conduction-band bottom, and (0/−1) lies 0.38 eV below the conduction-band bottom.", "The remaining notes are on the crystal's structure and ground state.", "The crystal lies 55 meV per atom above another structure of this formula, a measured one (COD 2300459) in space group I4_1/a."], "on_the_method": {"known_error": "Twenty donors' levels were 0.13 eV from measured ones on average, but the eight deeper than 0.1 eV were 0.3 off and the worst 1.2."}}, "run_times": {"this_property": ["Our DFT code, r²SCAN single point (12 atoms, 40 k-points): 5 s on 4 vCPUs (AMD EPYC).", "Our DFT code, HSE06 single point with band energies (12 atoms, 30 k-points, bands at 9 k-points): 47 s on 16 vCPUs (AMD EPYC).", "Our DFT code, r²SCAN single point with band energies (12 atoms, 90 k-points, bands at 4 k-points): 6 s on 4 vCPUs (AMD EPYC).", "Our DFT code, r²SCAN DFPT Γ-point phonons, permittivity and Born charges with their ground state (12 atoms, 40 k-points, further k-points of its own for the field's response): 26 s on 16 vCPUs (Intel Xeon).", "pydefect, finite-size charge corrections, 25 runs: 2 to 3 s each on 4 vCPUs, summing to 54 s.", "Its runs, timed or not, include those on the perfect crystal, and the semilocal search for the defect's structures."]}}